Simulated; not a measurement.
{"series": "CH3CH2CH2C*, on the clean faces of conductors", "what_changes": "the face", "about": "These values are gathered from the members' own records, and the series may have further members that aren't given here. A pair of members is compared in the methods that have both. The methods disagree on it if two put it in opposite orders, each by more than any stated margin, and it's otherwise too close to tell if one is within that margin. Signs are counted likewise. A percentage is null where the mean size is within the margin. Agreement between methods doesn't show that they're right.", "quantities": [{"quantity": "the energy of 4 CH4(g) → CH3CH2CH2C* + 4.5 H2(g), in eV", "methods_and_checks": ["Plane-wave PAW DFT. rev-vdW-DF2 made the structures and vibrations, from starts that learned potentials proposed, and r²SCAN+rVV10, optB88-vdW and RPBE are single points on those structures. optB88-vdW is close kin to rev-vdW-DF2, so their agreement shows little, and RPBE has no dispersion, so it binds large fragments too weakly. A star marks what is adsorbed. Each fragment is alone in its cell on a clean face, where a film that grows is crowded and rough. Energies are electronic, with no zero-point energy unless they say so. Against 9 binding energies of H, O and small molecules on Ru, Rh and Ir, derived from measurements, the mean absolute error was 0.33 eV (29% of the mean size) in rev-vdW-DF2, 0.49 (43%) in r²SCAN+rVV10, 0.33 (29%) in optB88-vdW and 0.29 (25%) in RPBE. In rev-vdW-DF2, all of them were too strong. RPBE's error is mostly that of NH₃ and two alkanes, which it binds too weakly or not at all. In rev-vdW-DF2, 7 differences between them of over 0.2 eV (0.61 on average) were 25% off, and 100% had the right sign. So rev-vdW-DF2 missed our pass mark (0.2 eV and 25%, with differences under 50% off and 85% right in sign). Trends between faces are barely tested. No measured case had a halogen, a precursor or a large ligand, or was on Mo or a compound."], "members": [{"member": "Al₃Sc(111)", "rev-vdW-DF2": 3.06, "r²SCAN+rVV10": 3.48, "optB88-vdW": 2.96, "RPBE": 4.29}, {"member": "Al₃Ti(110)", "rev-vdW-DF2": 3.01, "r²SCAN+rVV10": 3.46, "optB88-vdW": 2.91, "RPBE": 4.23}, {"member": "C49-TiSi₂(021)", "rev-vdW-DF2": 2.5, "r²SCAN+rVV10": 2.78, "optB88-vdW": 2.48, "RPBE": 3.65}, {"member": "C54-TiSi₂(111)", "rev-vdW-DF2": 2.94, "r²SCAN+rVV10": 3.36, "optB88-vdW": 2.95, "RPBE": 4.19}, {"member": "C54-TiSi₂(131)", "rev-vdW-DF2": 2.26, "r²SCAN+rVV10": 2.51, "optB88-vdW": 2.19, "RPBE": 3.73}, {"member": "Co(0001)", "rev-vdW-DF2": 2.43, "r²SCAN+rVV10": 3.09, "optB88-vdW": 2.42, "RPBE": 3.8}, {"member": "CoSi(100)", "rev-vdW-DF2": 2.77, "r²SCAN+rVV10": 2.95, "optB88-vdW": 2.76, "RPBE": 4.26}, {"member": "CoSi₂(110)", "rev-vdW-DF2": 2.73, "r²SCAN+rVV10": 2.91, "optB88-vdW": 2.72, "RPBE": 3.79}, {"member": "CoSi₂(111)", "rev-vdW-DF2": 3.49, "r²SCAN+rVV10": 3.79, "optB88-vdW": 3.47, "RPBE": 4.58}, {"member": "CsCl-type RuSi(110)", "rev-vdW-DF2": 3.03, "r²SCAN+rVV10": 3.42, "optB88-vdW": 3.02, "RPBE": 4.3}, {"member": "HfSi(210)", "rev-vdW-DF2": 2.7, "r²SCAN+rVV10": 3.05, "optB88-vdW": 2.67, "RPBE": 4.0}, {"member": "Ir(100)", "rev-vdW-DF2": 1.7, "r²SCAN+rVV10": 1.84, "optB88-vdW": 1.76, "RPBE": 3.04}, {"member": "Ir(111)", "rev-vdW-DF2": 1.76, "r²SCAN+rVV10": 1.95, "optB88-vdW": 1.8, "RPBE": 2.95}, {"member": "Ir(211)", "rev-vdW-DF2": 1.8, "r²SCAN+rVV10": 1.96, "optB88-vdW": 1.84, "RPBE": 3.05}, {"member": "IrAl(110)", "rev-vdW-DF2": 2.76, "r²SCAN+rVV10": 3.03, "optB88-vdW": 2.82, "RPBE": 3.86}, {"member": "Mo(110)", "rev-vdW-DF2": 1.76, "r²SCAN+rVV10": 1.96, "optB88-vdW": 1.77, "RPBE": 3.06}, {"member": "Mo₃Si(110)", "rev-vdW-DF2": 2.88, "r²SCAN+rVV10": 3.33, "optB88-vdW": 2.86, "RPBE": 4.08}, {"member": "NbSi₂(10-12)", "rev-vdW-DF2": 2.43, "r²SCAN+rVV10": 2.78, "optB88-vdW": 2.38, "RPBE": 3.61}, {"member": "Ni(111)", "rev-vdW-DF2": 2.34, "r²SCAN+rVV10": 2.8, "optB88-vdW": 2.33, "RPBE": 3.65}, {"member": "NiAl(110)", "rev-vdW-DF2": 3.21, "r²SCAN+rVV10": 3.51, "optB88-vdW": 3.18, "RPBE": 4.33}, {"member": "NiSi(010)", "rev-vdW-DF2": 2.51, "r²SCAN+rVV10": 2.75, "optB88-vdW": 2.46, "RPBE": 3.71}, {"member": "NiSi(111)", "rev-vdW-DF2": 2.65, "r²SCAN+rVV10": 2.93, "optB88-vdW": 2.64, "RPBE": 3.83}, {"member": "Ni₂Al₃(10-11)", "rev-vdW-DF2": 2.05, "r²SCAN+rVV10": 2.27, "optB88-vdW": 1.96, "RPBE": 3.1}, {"member": "Pt(111)", "rev-vdW-DF2": 1.89, "r²SCAN+rVV10": 2.01, "optB88-vdW": 1.9, "RPBE": 3.18}, {"member": "Rh(100)", "rev-vdW-DF2": 1.82, "r²SCAN+rVV10": 1.97, "optB88-vdW": 1.87, "RPBE": 3.23}, {"member": "Rh(111)", "rev-vdW-DF2": 1.93, "r²SCAN+rVV10": 2.11, "optB88-vdW": 1.95, "RPBE": 3.28}, {"member": "Rh(211)", "rev-vdW-DF2": 2.0, "r²SCAN+rVV10": 2.1, "optB88-vdW": 2.08, "RPBE": 3.58}, {"member": "RhAl(110)", "rev-vdW-DF2": 3.3, "r²SCAN+rVV10": 3.64, "optB88-vdW": 3.34, "RPBE": 4.35}, {"member": "Ru(0001)", "rev-vdW-DF2": 1.89, "r²SCAN+rVV10": 2.1, "optB88-vdW": 1.9, "RPBE": 3.25}, {"member": "Ru(10-11)", "rev-vdW-DF2": 1.49, "r²SCAN+rVV10": 1.66, "optB88-vdW": 1.56, "RPBE": 2.92}, {"member": "Ru(10-15)", "rev-vdW-DF2": 1.87, "r²SCAN+rVV10": 2.01, "optB88-vdW": 1.97, "RPBE": 3.45}, {"member": "RuAl(100)", "rev-vdW-DF2": 3.8, "r²SCAN+rVV10": 4.34, "optB88-vdW": 3.74, "RPBE": 4.9}, {"member": "RuAl(110)", "rev-vdW-DF2": 2.07, "r²SCAN+rVV10": 2.26, "optB88-vdW": 2.1, "RPBE": 3.3}, {"member": "ScSi(010)", "rev-vdW-DF2": 3.06, "r²SCAN+rVV10": 3.46, "optB88-vdW": 2.98, "RPBE": 4.36}, {"member": "TiN(100)", "rev-vdW-DF2": 4.02, "r²SCAN+rVV10": 4.32, "optB88-vdW": 3.97, "RPBE": 5.32}, {"member": "TiSi(210)", "rev-vdW-DF2": 2.74, "r²SCAN+rVV10": 3.1, "optB88-vdW": 2.72, "RPBE": 4.04}, {"member": "W(110)", "rev-vdW-DF2": 1.49, "r²SCAN+rVV10": 1.59, "optB88-vdW": 1.52, "RPBE": 2.76}, {"member": "ZrSi₂(021)", "rev-vdW-DF2": 2.54, "r²SCAN+rVV10": 2.86, "optB88-vdW": 2.52, "RPBE": 3.67}, {"member": "hexagonal MoSi₂(10-11)", "rev-vdW-DF2": 2.72, "r²SCAN+rVV10": 3.11, "optB88-vdW": 2.66, "RPBE": 3.94}, {"member": "tetragonal MoSi₂(110)", "rev-vdW-DF2": 1.9, "r²SCAN+rVV10": 2.09, "optB88-vdW": 1.89, "RPBE": 3.38}, {"member": "tetragonal WSi₂(112)", "rev-vdW-DF2": 2.43, "r²SCAN+rVV10": 2.76, "optB88-vdW": 2.39, "RPBE": 3.68}, {"member": "γ-TiAl(110)", "rev-vdW-DF2": 2.58, "r²SCAN+rVV10": 2.91, "optB88-vdW": 2.55, "RPBE": 3.8}, {"member": "η₂-CuAl(001)", "rev-vdW-DF2": 3.23, "r²SCAN+rVV10": 3.59, "optB88-vdW": 3.13, "RPBE": 4.34}, {"member": "θ-CuAl₂(001)", "rev-vdW-DF2": 2.59, "r²SCAN+rVV10": 2.95, "optB88-vdW": 2.46, "RPBE": 3.61}, {"member": "θ-CuAl₂(101)", "rev-vdW-DF2": 3.51, "r²SCAN+rVV10": 3.85, "optB88-vdW": 3.44, "RPBE": 4.63}], "agreement": {"margin": 0.05, "all methods but RPBE": {"on_each_member's_sign": {"agree": 45, "disagree": 0}, "on_each_pair's_order": {"agree": 878, "disagree": 19, "too_close_to_tell": 93}}, "all methods": {"on_each_member's_sign": {"agree": 45, "disagree": 0}, "on_each_pair's_order": {"agree": 837, "disagree": 44, "too_close_to_tell": 109}}, "r²SCAN+rVV10 against rev-vdW-DF2": {"on_each_member's_sign": {"agree": 45, "disagree": 0}, "on_each_pair's_order": {"agree": 895, "disagree": 10, "too_close_to_tell": 85}, "mean_difference": 0.29, "mean_absolute_difference_as_percent_of_the_mean_size": 11.5, "mean_absolute_difference_in_changes_between_members_as_percent_of_their_mean_size": 19.6}, "optB88-vdW against rev-vdW-DF2": {"on_each_member's_sign": {"agree": 45, "disagree": 0}, "on_each_pair's_order": {"agree": 921, "disagree": 0, "too_close_to_tell": 69}, "mean_difference": -0.0144, "mean_absolute_difference_as_percent_of_the_mean_size": 1.7, "mean_absolute_difference_in_changes_between_members_as_percent_of_their_mean_size": 8.5}, "RPBE against rev-vdW-DF2": {"on_each_member's_sign": {"agree": 45, "disagree": 0}, "on_each_pair's_order": {"agree": 870, "disagree": 25, "too_close_to_tell": 95}, "mean_difference": 1.25, "mean_absolute_difference_as_percent_of_the_mean_size": 49.6, "mean_absolute_difference_in_changes_between_members_as_percent_of_their_mean_size": 22.1}}}]}